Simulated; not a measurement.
{"formula": "Y2Mo4O15", "space_group": "P2_1/c", "property": "the gap in a hybrid made for molecules, with unscreened exchange at long range", "method": {"name": "a long-range corrected hybrid, starting from the crystal as relaxed in r²SCAN", "program": "dft", "settings": {"hybrid": "CAM-B3LYP"}, "run_in": "CAM-B3LYP", "as_run": ["The DFT code calculated the crystal as relaxed in r²SCAN, with no atom moved, in CAM-B3LYP, which has 19% exact exchange at short range and 65% at long range, with parameters fitted to molecules."], "in_general": "CAM-B3LYP (Yanai et al., 2004) and LC-ωPBE (Vydrov and Scuseria, 2006) lack a crystal's screening. Spin–orbit coupling and zero-point motion are left out. Allowing for those, in our tests CAM-B3LYP's gaps were 1 to 3 eV too wide in semiconductors and main-group oxides, and LC-ωPBE's 4 to 5, reaching 5 and 7 with partly filled d shells. CAM-B3LYP was within about 1 eV in alkali halides and alkaline-earth fluorides. The DFT code gives the levels and the moments. Our own scripts find the band edges, taking levels between the k-mesh's points from a like hybrid of shorter range."}, "notes": ["The DFT code calculated the crystal as relaxed in r²SCAN, with no atom moved, in CAM-B3LYP, which has 19% exact exchange at short range and 65% at long range, with parameters fitted to molecules."], "structure": {"cell": {"a": 6.818, "b": 9.605, "c": 10.587, "beta": 105.27}, "sites": [["Y", "4e", 0.2892, 0.0231, 0.7246], ["Mo", "4e", 0.1196, 0.0962, 0.1551], ["Mo", "4e", 0.4195, 0.7435, 0.9893], ["O", "2a", 0, 0, 0], ["O", "4e", 0.0523, 0.0292, 0.2914], ["O", "4e", 0.1108, 0.2227, 0.6461], ["O", "4e", 0.2557, 0.6352, 0.3843], ["O", "4e", 0.2814, 0.6529, 0.0821], ["O", "4e", 0.3767, 0.0567, 0.1812], ["O", "4e", 0.3802, 0.168, 0.9006], ["O", "4e", 0.4791, 0.1266, 0.6039]], "relaxed_in": "r²SCAN", "starting_structure": "a measured one from the Crystallography Open Database"}, "values": {"band_gap_by_CAM-B3LYP_in_eV": 7.96}, "notes_on_the_results": {"notes": ["Band gap (CAM-B3LYP): 7.96 eV, indirect, from the zone-boundary point k = (0.5, 0, 0) to Γ. The least direct gap is 8.03 eV, at the zone-boundary point k = (0.5, 0, 0). r²SCAN's own gap is 3.76 eV, and its least direct gap is 3.82 eV. Here k is in the reciprocal axes of the conventional cell."]}, "run_times": {"this_calculation": ["CAM-B3LYP single point (42 atoms, 12 k-points): 1.9 min on 32 vCPUs (Intel Xeon).", "The DFT code, double-range-separated hybrid single point with band energies (42 atoms, 12 k-points, bands at 7 k-points): 7.1 min on 32 vCPUs (Intel Xeon).", "Together these used 4.8 vCPU-hours."]}}